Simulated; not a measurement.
{"formula": "C10H8N4S", "space_group": "P3_221", "property": "electric field gradients and quadrupole couplings", "method": {"name": "r²SCAN+rVV10", "program": "dft", "known_error": "In our tests on 74 crystals, 83 quadrupole couplings of various elements lay typically 10% from the measured ones, and within 25% four times in five, though small ones can be far off."}, "notes": ["The gradients are for atoms at rest. Vzz is the tensor's principal value of largest size. A coupling is the size of eQVzz/h, for the isotope's tabulated quadrupole moment Q (Stone, IAEA, INDC(NDS)-0833, 2021). A site's number counts its element's sites in the structure's order.", "Our tests had no ²H, and no ¹⁴N in a molecule. Where water or a CH₃, NH₃ or NH₄ group turns, a measured coupling is an average, and can be far smaller.", "The remaining notes are on the crystal's structure and ground state.", "In a crystal of molecules, the gap in r²SCAN+rVV10 was typically 35 to 45% narrower than by G₀W₀ in our tests."], "caution": "Some of these results are doubtful; see the notes after them.", "structure": {"cell": {"a": 7.057, "c": 16.464}, "sites": [["C", "6c", 0.0492, 0.1368, 0.6115], ["C", "6c", 0.0788, 0.8408, 0.3652], ["C", "6c", 0.1535, 0.6622, 0.4803], ["C", "6c", 0.2067, 0.6019, 0.7607], ["C", "6c", 0.3314, 0.6898, 0.3665], ["H", "6c", 0.0402, 0.6746, 0.5211], ["H", "6c", 0.0351, 0.4811, 0.7583], ["H", "6c", 0.1484, 0.2609, 0.5674], ["H", "6c", 0.278, 0.6527, 0.9697], ["N", "6c", 0.1738, 0.7256, 0.401], ["N", "6c", 0.2857, 0.5872, 0.498], ["S", "3a", 0.1474, 0, "2/3"]], "relaxed_in": "r²SCAN+rVV10", "starting_structure": "a measured one from the Crystallography Open Database"}, "values": {"sites": {"C1": {"Vzz_1e21_V_per_m2": -2.22, "asymmetry": 0.16}, "C2": {"Vzz_1e21_V_per_m2": 2.04, "asymmetry": 0.92}, "C3": {"Vzz_1e21_V_per_m2": -2.2, "asymmetry": 0.31}, "C4": {"Vzz_1e21_V_per_m2": -1.86, "asymmetry": 0.23}, "C5": {"Vzz_1e21_V_per_m2": -2.73, "asymmetry": 0.52}, "H1": {"Vzz_1e21_V_per_m2": 2.87, "asymmetry": 0.11, "isotope": "2H", "quadrupole_coupling_size_MHz": 0.198, "highest_NQR_line_MHz": 0.154}, "H2": {"Vzz_1e21_V_per_m2": 2.94, "asymmetry": 0.09, "isotope": "2H", "quadrupole_coupling_size_MHz": 0.203, "highest_NQR_line_MHz": 0.157}, "H3": {"Vzz_1e21_V_per_m2": 2.75, "asymmetry": 0.08, "isotope": "2H", "quadrupole_coupling_size_MHz": 0.19, "highest_NQR_line_MHz": 0.146}, "H4": {"Vzz_1e21_V_per_m2": 2.74, "asymmetry": 0.1, "isotope": "2H", "quadrupole_coupling_size_MHz": 0.189, "highest_NQR_line_MHz": 0.147}, "N1": {"Vzz_1e21_V_per_m2": -5.71, "asymmetry": 0.27, "Vzz_axis": "at 85° to its shortest bond (to C)", "isotope": "14N", "quadrupole_coupling_size_MHz": 2.82, "highest_NQR_line_MHz": 2.31}, "N2": {"Vzz_1e21_V_per_m2": -7.77, "asymmetry": 0.04, "Vzz_axis": "at 51° to its shortest bond (to C)", "isotope": "14N", "quadrupole_coupling_size_MHz": 3.84, "highest_NQR_line_MHz": 2.92}, "S": {"Vzz_1e21_V_per_m2": 15.7, "asymmetry": 0.4, "isotope": "33S", "quadrupole_coupling_size_MHz": 26.3, "highest_NQR_line_MHz": 13.5}}}, "ground_state": {"method": "r²SCAN+rVV10", "program": "dft", "energy_above_hull_meV_per_atom": 264, "magnetic_order": "none"}, "notes_on_the_results": {"notes": ["By Löwdin's projections, N1's p orbital along the axis of Vzz holds 1.49 electrons, and the two across it 1.19 each on average; N2's p orbital along the axis of Vzz holds 1.57 electrons, and the two across it 1.18 each on average. These counts move charge from anions to cations, so they compare only between sites with like neighbours, and to about 0.03 electron. In our tests such counts followed large changes of a gradient, but not always those of about 10%.", "Where the asymmetry is near 1, Vzz's sign and axis say little.", "The remaining notes are on the crystal's structure and ground state.", "Its volume ends 7% smaller than in the measured structure from which it began. The calculation leaves out thermal and zero-point expansion."]}, "run_times": {"this_property": ["r²SCAN+rVV10 single point with electric field gradients (69 atoms, 81 k-points): 26 s on 16 vCPUs (Intel Xeon).", "r²SCAN+rVV10 single point (69 atoms, 81 k-points): 46 s on 16 vCPUs (Intel Xeon).", "Together these used 19 vCPU-minutes."]}}